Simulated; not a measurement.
{"formula": "Cs2HF", "space_group": "R-3m", "property": "Bader charges", "method": {"name": "r²SCAN+rVV10, with Bader's analysis of the density", "program": "our DFT code", "known_error": "In our tests on over 100 crystals, our DFT code's and VASP's mean charges of an element differed by 0.01 e in the median, and by about 0.3 e at most, in perchlorates, where our DFT code's match a calculation with all the electrons."}, "notes": ["A Bader charge is not an oxidation state: in a salt it's usually smaller, and in an alloy it also counts how the atoms share the space.", "Our own script averages the atoms' charges, and gives any maximum of the density on a bond between two like atoms of a non-metal or metalloid to those atoms.", "The remaining notes are on the crystal's structure and ground state.", "The gap in r²SCAN+rVV10 is typically 20 to 30% too narrow, by our tests."], "values": {"mean_charges_e": {"Cs": 0.82, "H": -0.76, "F": -0.89}, "mean_basin_volumes_Å3": {"Cs": 38.4, "H": 18.8, "F": 17.9}}, "structure": {"cell": {"a": 4.302, "c": 21.257}, "sites": [["Cs", "6c", 0, 0, 0.2453], ["H", "3a", 0, 0, 0], ["F", "3b", 0, 0, 0.5]], "relaxed_in": "r²SCAN+rVV10", "starting_structure": "a calculated one from the Alexandria database"}, "ground_state": {"method": "r²SCAN+rVV10", "program": "our DFT code", "energy_above_hull_meV_per_atom": 7, "magnetic_order": "none"}, "run_times": {"this_property": ["Our DFT code, r²SCAN+rVV10 single point with Bader charges (4 atoms, 392 k-points): 12 s on 4 vCPUs (Intel Xeon)."]}}